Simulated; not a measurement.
{"formula": "La6CoIr2Pd", "space_group": "R3", "property": "optical response and colour of a metal", "method": {"name": "r²SCAN", "program": "dft", "known_error": "In our tests on 21 metals, its reflectance near 633 nm missed the measured one by 4 percentage points in the median, but by 19 to 28 in copper, TiN and AuAl₂, and in an earlier test by 38 in VN."}, "notes": ["The spectrum is that of independent particles, without local fields or spin–orbit coupling. The free electrons' damping isn't calculated, but taken as 0.1 eV. The transitions between bands are smeared by 0.1 eV, and their lifetimes, which would smooth peaks and dips, are left out.", "A reflectance is a flat surface's at normal incidence, and the colour is that of its mirror reflection in daylight. They and ε are means over polarisations. The film is free-standing and has that mean ε, and the sunlight is AM1.5G. The sphere is far smaller than the wavelength, and a value for a range is a mean over photon energy. The dip is the lowest clear local minimum from 390 to 750 nm, and its place is only rough.", "r²SCAN misplaces the f levels of La, so the transitions from or to them are unreliable.", "The lowest plasmon is taken as the first energy at which ε₁ rises through zero with an ε₂ under 2, or under 5 if that zero is sharp. The strongest peak of energy loss can lie far higher. Over 8 eV ε₁ often grazes zero, so the plasmon can be many eV wide, and another zero could have counted. Its energy hasn't been tested against measurement.", "The remaining notes are on the crystal's structure and ground state.", "r²SCAN puts the magnetic metals Cr, Fe and Co too low in energy beside many of their compounds, so one that has been made can seem unstable, most of all where that element is among its competing phases."], "values": {"unscreened_plasma_energy_of_free_electrons_eV": 2.15, "least_unscreened_plasma_energy_over_polarisations_eV": 2.08, "polarisation_of_plasmon_and_onset": "none, as they are those of the mean ε", "lowest_plasmon_eV": 10.53, "interband_onset_eV": null, "reflectance_percent": {"450 nm": 47, "550 nm": 49, "633 nm": 50, "650 nm": 51}, "permittivity_at_633_nm": {"ε1": 0.33, "ε2": 17}, "dip_in_reflectance": {"wavelength_nm": 430, "reflectance_percent": 45}, "interband_ε2": {"0.5 eV": 54, "0.75 eV": 38, "1 eV": 36, "1.25 eV": 27, "1.5 eV": 24, "2 eV": 16, "3 eV": 14, "5 eV": 6.9}, "colour_CIELAB": {"L*": 75, "a*": -1, "b*": 1, "C*": 2}, "sunlight_absorbed_by_an_opaque_piece_percent": 46, "daylight_through_a_10_nm_film_percent": 27, "width_of_hyperbolic_range_eV": 0.0, "absorption_of_a_small_sphere_in_water_um2_per_um3": {"400 to 700 nm": 16, "700 to 1350 nm": 5.7}, "mean_interband_ε2_from_800_to_2500_nm": 34}, "structure": {"cell": {"a": 7.192, "c": 19.815}, "sites": [["La", "9b", 0.0036, 0.6557, 0], ["La", "9b", 0.0159, 0.3396, 0.1616], ["Co", "3a", 0, 0, 0.4081], ["Ir", "3a", 0, 0, 0.2467], ["Ir", "3a", 0, 0, 0.7535], ["Pd", "3a", 0, 0, 0.9108]], "relaxed_in": "r²SCAN", "starting_structure": "a calculated one from the Alexandria database"}, "ground_state": {"method": "r²SCAN", "program": "dft", "energy_above_hull_meV_per_atom": 89, "magnetic_order": "none"}, "notes_on_the_results": {"notes": ["The free electrons' plasma energy is 2.15 eV (2.1 across c and 2.3 along c). The mean ε₁ first rises through zero at 0.64 eV, but with an ε₂ of 45 that is too damped to count as a plasmon. The lowest zero that is sharp, or has little loss, is the plasmon at 10.53 eV.", "The mean ε₂ of the transitions between bands is already over 1 at 0.3 eV, the lowest energy that is looked at, so no onset is given. A clear window, in which it stays under 1 just above the plasmon, is looked for only where the plasmon lies under 5 eV.", "At 633 nm, by axis, ε is 1.6 + 15i across c and −2.3 + 20i along c. Depending on the polarisation, it reflects 47% across c and 56% along c, a contrast of 8 points by the unrounded values.", "The absorption of a small sphere of it in water has no strong, clear peak between 0.5 and 5 eV, but rises to 78 μm² per μm³ by 5 eV. The sphere's plasmon needs ε₁ near −3.5 and a small ε₂.", "From 1.61 eV to 2.58 eV, ε₁ is negative for one polarisation and positive for another, and that is the widest of several such stretches. But to count as hyperbolic it has to be larger in size than ε₂ in both, and no such range is 0.05 eV wide. Within that stretch it comes nearest at 1.97 eV, where ε is 1.7 + 15i across c and −2.2 + 19i along c."]}, "run_times": {"this_property": ["r²SCAN single point with independent-particle optics (10 atoms, 6×6×6 k-mesh, 241 bands, k·p interpolation between the k-points): 6.3 min on 4 vCPUs (AMD EPYC)."]}}